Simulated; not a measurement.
{"formula": "NiP2", "space_group": "C2/c", "property": "the gap in a hybrid whose exact exchange follows the crystal's screening at every distance", "method": {"name": "a range-separated dielectric-dependent hybrid, starting from the crystal as relaxed in r²SCAN", "program": "dft", "run_in": "DD-RSH-CAM", "in_general": "DD-RSH-CAM (Chen et al., 2018, Phys. Rev. Materials 2, 073803) has full exact exchange at short range, and at long range a share 1/ε∞, by r²SCAN. Elements beyond Ni bring spin–orbit coupling, except beside some lanthanides. Zero-point motion is omitted. On 37 semiconductors without O or Cu, at measured cells, its mean error was 0.16 eV, and plain HSE06's 0.22. Many oxides' gaps are 0.5 to 1 eV too wide. The DFT code gives the permittivity, the screening and the levels. Our own scripts fit the range, and find the band edges, taking levels between the k-mesh's points from a like hybrid of shorter range.", "caveats": ["Where a band edge is made of d levels whose shell isn't full, DD-RSH-CAM's gap can be far too wide: by 1 to 3 eV in the monoxides from MnO to NiO (Liu et al., 2020, J. Phys.: Condens. Matter 32, 015502). In our tests it is 0.7 eV too wide in TiO₂, whose shell is empty, and in LiCoO₂, whose cobalt has no moment, it is 6.5 eV where HSE06 gives 4.2."]}, "notes": ["The DFT code calculated the crystal as relaxed in r²SCAN, with no atom moved, and made its orbitals self-consistent in the dielectric-dependent hybrid DD-RSH-CAM. Here its share of exact exchange falls from 100% at short range to 4.6% at long range, and the rest is PBE's. The share is half way down when two electrons are 0.35 Å apart.", "Where a band edge is made of d levels whose shell isn't full, DD-RSH-CAM's gap can be far too wide: by 1 to 3 eV in the monoxides from MnO to NiO (Liu et al., 2020, J. Phys.: Condens. Matter 32, 015502). In our tests it is 0.7 eV too wide in TiO₂, whose shell is empty, and in LiCoO₂, whose cobalt has no moment, it is 6.5 eV where HSE06 gives 4.2."], "caution": "Some of these results are doubtful; see the notes after them.", "structure": {"cell": {"a": 6.472, "b": 5.574, "c": 5.596, "beta": 119.16}, "sites": [["Ni", "4c", 0.25, 0.25, 0], ["P", "8f", 0.1953, 0.115, 0.3332]], "relaxed_in": "r²SCAN", "starting_structure": "a measured one from the Crystallography Open Database"}, "values": {"band_gap_by_DD-RSH-CAM_in_eV": 0.9, "excess_of_the_least_direct_gap_over_the_band_gap_by_DD-RSH-CAM_in_eV": 0.52, "electronic_permittivity_by_r²SCAN": 21.83, "inverse_range_of_the_screening_in_Å⁻¹": 1.37}, "notes_on_the_results": {"notes": ["The share at long range is the inverse of the electronic permittivity, which by perturbation theory in r²SCAN is 21.8, the mean of the principal values 18.5, 18.9 and 28.1. One share is a rough description of screening that differs so much by direction.", "The inverse range, μ = 1.37 Å⁻¹, is fitted to the screening, as calculated at 366 wavevectors in the random-phase approximation on r²SCAN's bands.", "Band gap in DD-RSH-CAM, without spin–orbit coupling: 0.90 eV, indirect, from the zone-boundary point k = (0.5, 0.5, −0.5) to a point near k = (0.5, 0, −0.62). The least direct gap is 1.42 eV, at a point near k = (0.39, 0, −0.36). Here k is in the reciprocal axes of the conventional cell."]}, "run_times": {"this_calculation": ["r²SCAN DFPT permittivity and Born charges with their ground state (6 atoms, 441 k-points, 441-point k-mesh for the density and further k-points of its own for the field's response): 25 s on 16 vCPUs (AMD EPYC).", "RPA@r²SCAN dielectric matrix at one q-point with its ground state (6 atoms, 9 k-points, 791 empty bands, 150 eV screening cutoff): 12 s on 4 vCPUs (Intel Xeon).", "DD-RSH-CAM single point (6 atoms, 175 k-points): 38 s on 16 vCPUs (Intel Xeon).", "DD-RSH-CAM's screened stand-in single point with band energies (6 atoms, 175 k-points, bands at 10 k-points): 2.0 min on 16 vCPUs (AMD EPYC).", "Together these used 50 vCPU-minutes."]}}